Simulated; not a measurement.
{"formula": "MgGe2O5", "space_group": "P-1", "property": "large polarons", "method": {"name": "r²SCAN, by Fröhlich's model and Feynman's solution of it, from the band masses, the Born charges and the vibrations at Γ", "program": "dft", "known_error": "In our tests on six simple semiconductors and halides, the electrons' coupling lay within 20% of the value that follows from measurements in five (listed by Devreese, arXiv:cond-mat/0004497) and was half of it in CuCl (whose measured phonon we took from memory), and holes, edges of d or f bands and compounds of Pb, Bi or Po weren't tested."}, "notes": ["Masses are in electron masses, at the polar phonons' energy from each band edge, and α is the Fröhlich coupling. The model leaves out short-range forces, which can trap a carrier whatever its α.", "Here k is in the reciprocal vectors of the cell that is given.", "The remaining notes are on the crystal's structure and ground state.", "The gap in r²SCAN is typically 20 to 30% too narrow, by our tests."], "caution": "The crystal's structure or ground state is in some doubt; see the notes after the results.", "values": {"electron_frohlich_coupling": 1.6, "electron_polaron_binding_meV": 122, "electron_polaron_mass_m_e": 0.46, "hole_frohlich_coupling": 5.24, "hole_polaron_binding_meV": 423, "hole_polaron_mass_m_e": null, "mean_longitudinal_polar_phonon_meV": 74}, "structure": {"cell": {"a": 5.081, "b": 5.491, "c": 6.727, "alpha": 105.87, "beta": 97.64, "gamma": 111.55}, "sites": [["Mg", "2i", 0.3628, 0.7321, 0.2604], ["Ge", "1a", 0, 0, 0], ["Ge", "1b", 0, 0, 0.5], ["Ge", "2i", 0.3083, 0.678, 0.7593], ["O", "2i", 0.0087, 0.356, 0.1507], ["O", "2i", 0.1215, 0.9542, 0.2504], ["O", "2i", 0.2847, 0.8559, 0.5776], ["O", "2i", 0.3122, 0.359, 0.6218], ["O", "2i", 0.408, 0.1965, 0.0045]], "relaxed_in": "r²SCAN", "starting_structure": "a guess, made by putting other elements into another crystal's structure, and relaxing or resizing it with learned potentials"}, "ground_state": {"method": "r²SCAN", "program": "dft", "energy_above_hull_meV_per_atom": 33, "magnetic_order": "none"}, "notes_on_the_results": {"notes": ["ε∞ is 3.54 and ε₀ is 11.9, and 1/ε∞ − 1/ε₀, as a mean over directions, is 0.198. The longitudinal polar modes that screen most lie between 40 and 107 meV.", "Electrons, at Γ: the conductivity mass is 0.34, and α uses ⟨√m⟩² = 0.34. Summed over the polar modes, α is 1.60, and with a mean phonon of 74 meV the length √(ħ/2mω) is 12.2 Å. The polaron is bound by 122 meV, and its mass is 0.46.", "Holes, at a point near k = (0.12, 0.23, −0.24): the conductivity mass is 3.5, and α uses ⟨√m⟩² = 3.7. Summed over the polar modes, α is 5.24, and with a mean phonon of 74 meV the length √(ħ/2mω) is 3.7 Å. The polaron is bound by 423 meV, and its mass is 18. With the band's anisotropy, the coupling is taken to add to the polaron's mass as α = 5.60 would in a round band. The polaron's mass counts as no value, since at so strong a coupling it rises steeply with any error in α, and the carrier may trap itself.", "The remaining notes are on the crystal's structure and ground state.", "Learned potentials relaxed some other structures of this formula and put them higher, and DFT didn't calculate them, so one may still be lower."]}, "run_times": {"this_property": ["r²SCAN DFPT Γ-point phonons, permittivity and Born charges with their ground state (16 atoms, 60 k-points, 60-point k-mesh for the density and further k-points of its own for the field's response): 37 s on 16 vCPUs (AMD EPYC).", "r²SCAN single point with band energies, 2 runs (16 atoms, 60 k-points): 8 s (bands at 189 k-points) and 13 s (bands at 393 k-points) on 16 vCPUs (AMD EPYC).", "r²SCAN single point with band energies (16 atoms, 60 k-points, bands at 1 k-point): 10 s on 4 vCPUs (AMD EPYC).", "Together these used 16 vCPU-minutes."]}}